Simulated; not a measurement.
{"formula": "K2InCrF6", "space_group": "Pmmn", "property": "magnetocrystalline anisotropy and orbital moments", "method": {"name": "r²SCAN with spin–orbit coupling, in the projected form, by second variation", "program": "dft", "known_error": "On insulators with first-row d³ or high-spin d⁵ ions in our tests, it missed the measured anisotropy by up to 0.35 meV per magnetic atom. On eight of those in the DFT code, second variation missed by up to 0.13 meV, which was half of that crystal's measured value, and gave the wrong sign for one with a tiny anisotropy. r²SCAN has no unique form for spins that can tilt. On 60 random magnets with small cells, in the DFT code but with older PAW data and coarser k-meshes, the spin–orbit part in its multicollinear form, which we trust less, differed from the projected form's by a median of 21%, and had the other sign for 6. In the projected form, second variation came within 10% of self-consistent runs for 56 of the 58 of those that had both."}, "notes": ["These values belong to the calculated collinear order, which may well not be the real one, and another order would have others.", "The anisotropy is for 0 K, and includes the dipolar energy. We haven't tested the orbital moments against measurements.", "The remaining notes are on the crystal's structure and ground state.", "In our tests on five chlorides and bromides, the gap in r²SCAN with a U was up to 1.5 eV too narrow. We have tested no fluoride, whose gap may be several eV too narrow.", "r²SCAN+U can choose the wrong magnetic order, or give one to a crystal that really has none."], "caution": "Some of these results are doubtful; see the notes after them.", "structure": {"origin_choice": 2, "cell": {"a": 5.886, "b": 8.578, "c": 7.207}, "sites": [["K", "4e", 0.25, 0.03, 0.2024], ["In", "2a", 0.25, 0.25, 0.7223], ["Cr", "2b", 0.25, 0.75, 0.8366], ["F", "4e", 0.25, 0.5257, 0.8437], ["F", "4f", 0.516, 0.25, 0.3402], ["F", "4f", 0.5186, 0.25, 0.9673]], "relaxed_in": "r²SCAN+U (U = 1 eV on Cr)", "starting_structure": "a calculated one from the Alexandria database"}, "values": {"anisotropy_constant_MJ_per_m3": 0.0025, "anisotropy_energy_meV_per_magnetic_atom": 0.0028, "easy_axis": "c", "hard_axis": "a", "direction_is_clear_of_the_known_error": false, "spin_magnetisation_T": 0.19, "orbital_moments_μB": {"spins along c": {"Cr": -0.025}, "spins along b": {"Cr": -0.024}}}, "ground_state": {"method": "r²SCAN+U", "program": "dft", "energy_above_hull_meV_per_atom": 65, "magnetic_order": "ferromagnetic", "kind_of_order_is_decided_in_this_method": false}, "notes_on_the_results": {"notes": ["Spin–orbit coupling is added to the collinear state by second variation. In r²SCAN the spin moments within atomic spheres are Cr 2.36 μB. This calculation leaves out the U, so its moments and gap differ from the ground state's. Without spin–orbit coupling, and on a rough k-mesh, the gap is about 3.3 eV.", "The easiest direction comes out as c. Spins along b cost 0.0028 meV per magnetic atom more, and along a, the hardest, 0.0134. The barrier between the first two is K = 0.0025 MJ/m³, to within about 0.0001 from the k-points and their smearing. K is less than semilocal functionals usually miss by in an insulator, so which direction is easier isn't settled.", "In meV per magnetic atom, the energy along b less that along c is made of +0.0053 from spin–orbit coupling in second variation and −0.0024 from the dipolar fields between the atoms (without a sample's shape). Half the change in each element's spin–orbit energy is K +0.0001, In −0.0020, Cr +0.0077, F −0.0004. That splits what two elements cause together equally between them, and would add up to the first part if second order were exact.", "Orbital moments are means over a site's atoms, projected on orthogonalised (Löwdin) atomic orbitals, in second variation, and positive where parallel to the atom's spin.", "The anisotropy field 2|K|/M would be 0.0324 T and the hardness 0.29, but no field, magnetic hardness or energy product is given as a value, since K's sign isn't settled.", "The dipolar part is summed over the spin density of the run without spin–orbit coupling. It leaves out each atom's field on itself, taking an atom to be all the points that lie nearest to it. With touching spheres as the atoms, it would be −0.0021 meV per magnetic atom, in place of −0.0024.", "In its projected form, r²SCAN sees the spin density only along the direction that is being tested, so a tilt of the spins away from that direction has no exchange field.", "The finest k-mesh has 288 points, with a smearing of 0.05 eV. The directions are compared by their free energies at that smearing. The PAW data and the cutoff, of 627 eV, are the defaults of the DFT code.", "The remaining notes are on the crystal's structure and ground state.", "The magnetic order is undecided, since the lowest states are too close to rank with confidence.", "The gap depends on the order: in r²SCAN+U and on the same k-points, another state, with opposed spins and no net moment, has a gap that is 0.23 eV wider."]}, "run_times": {"this_property": ["r²SCAN single point (20 atoms, 36 k-points, spin-polarised): 28 s on 4 vCPUs (Intel Xeon).", "NumPy and SciPy, dipolar sum over the spin density: 21 s on 4 vCPUs (Intel Xeon).", "r²SCAN single point with force-theorem magnetic anisotropy, continued from the converged state (20 atoms, 36 k-points, 288-point k-mesh for the non-self-consistent bands, spin-polarised): 3.2 min on 4 vCPUs (Intel Xeon).", "Together these used 16 vCPU-minutes."]}}